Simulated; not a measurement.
{"formula": "Ag2Al2TeSe3", "space_group": "C2", "property": "doping limits", "method": {"name": "r²SCAN+rVV10 supercells of the charged native defects, at one k-point, corrected for their size, and set against HSE06's band edges", "program": "VASP 6.6.1, with our DFT code for the band edges and the permittivity, and pydefect 0.10.1 for the correction", "known_error": "Where two crystals' limits differed by 0.75 eV or more, the one with the lower value had reached the higher measured carrier density in 26 of 26 p-type pairs, mostly against three oxides, and 36 of 47 n-type ones, and in wide gaps the limits can be too hopeful by 0.7 eV or more."}, "notes": ["The limits are from vacancies of Ag, Al, Te and Se; interstitial Ag, Al, Te and Se; the antisites Se on Ag, Se on Al, Te on Ag, Te on Al, Ag on Se, Ag on Te, Al on Se, Al on Te, Al on Ag and Ag on Al. Net charges are in brackets, with any spin. With its electrons paired, each is taken at its usual charges, or, if it has none, at growing charges of both signs, up to one that is too great for it, and beyond 4 only as far as its ions' full charges lead. Unpaired electrons are tried where one of those states has a level for them. A listed state needn't be the defect's stable one anywhere in the gap, and at a high charge may include carriers that the host traps beside it. The supercell has 48 atoms, and its images lie 11.1 Å apart. There, at one mean-value k-point, away from Γ, VASP relaxed 115 defect structures with PBEsol, and then, with r²SCAN+rVV10, each defect's best at each charge that it held. A relaxation stops, often at its first step in the second functional, once it is predicted to gain under 4 meV more in the first or 8 meV in the second, and that gain is counted. One that runs out of steps may have up to 50 meV left. The size correction (after Kumagai and Oba) uses a static permittivity of 8.4 to 8.9 by axis.", "A limit is the Fermi level at which the first of these native defects costs nothing, and says nothing of whether a dopant dissolves or is shallow.", "The remaining notes are on the crystal's structure and ground state.", "r²SCAN+rVV10 puts Cu's and Ag's filled d levels too high, so such a compound's gap is typically 0.6 to 1.1 eV too narrow, and can close."], "caution": "Some of these results are doubtful; see the notes after them.", "structure": {"cell": {"a": 12.573, "b": 6.013, "c": 6.137, "beta": 117.71}, "sites": [["Ag", "4c", 0.133, 0, 0.873], ["Al", "4c", 0.129, 0.5251, 0.3892], ["Te", "2a", 0, 0.2886, 0], ["Se", "2b", 0, 0.7369, 0.5], ["Se", "4c", 0.2495, 0.2697, 0.7107]], "relaxed_in": "r²SCAN+rVV10", "starting_structure": "a calculated one from the Open Quantum Materials Database"}, "values": {"host_band_gap_eV": 2.19, "p_type_limit_above_valence_band_eV": 0.08, "n_type_limit_below_conduction_band_eV": 0.9, "growth_for_these_limits": "the best for each doping"}, "ground_state": {"method": "r²SCAN+rVV10", "program": "our DFT code", "energy_above_hull_meV_per_atom": 29, "magnetic_order": "none"}, "notes_on_the_results": {"notes": ["Aligned by the mean electrostatic potential, HSE06's valence-band top lies 0.38 eV below r²SCAN+rVV10's, and its conduction-band bottom 0.15 eV above r²SCAN+rVV10's, whose gap is 1.66 eV with the supercell's settings. These values leave out spin–orbit coupling, which narrows the ground state's gap by 0.06 eV. The chemical potentials are bounded by the crystal's competing phases, calculated in our DFT code with r²SCAN+rVV10 at 0 K. Any lower form of its own formula is ignored. These energies put the crystal 29 meV per atom above its competing phases of other formulas, which is within the functional's error, so it is taken as level with them, which narrows the chemical potentials' range or fixes them.", "p-type limit: 0.08 eV, counted from the valence-band top into the gap. With the Fermi level there, Al on Ag (2+) costs nothing. By HSE06's edges that is too near the edge to tell whether p-type doping is hindered. This is with chemical potentials, counted from the elements at 0 K, of −0.12 eV for Ag, −1.78 eV for Al, 0.00 eV for Te and −0.47 eV for Se, in equilibrium with elemental Te, solid Ag₂Te from our own calculations, solid Al₂Se₃ (structure by analogy) and solid AgAlSe₂ from the Materials Project. The limit depends on how stable solid Ag₂Te and solid Al₂Se₃ really are, for which only a predicted structure was used.", "In that growth, with the Fermi level at the valence-band top, the formation energies, in the order in which the donors would pin it, are −0.15 eV for Al on Ag (2+), 0.08 eV for interstitial Ag (+), 0.75 eV for Te on Ag (2+, spin 1/2), 1.24 eV for interstitial Al (3+), 1.88 eV for Te on Ag (3+), 1.31 eV for the Se vacancy (2+), 1.38 eV for the Te vacancy (2+), 1.56 eV for Te on Al (2+, spin 1/2), 2.35 eV for Te on Al (3+), 2.61 eV for Se on Ag (3+), 2.66 eV for Ag on Se (3+), 1.85 eV for Se on Ag (2+, spin 1/2), 0.94 eV for Te on Ag (+), 4.30 eV for Al on Se (4+, spin 1/2), 2.18 eV for interstitial Al (2+, spin 1/2), 5.47 eV for Al on Se (5+), 1.11 eV for Te on Al (+), 3.55 eV for Al on Se (3+), 3.55 eV for Al on Te (3+), 2.48 eV for Se on Al (2+, spin 1/2), 1.32 eV for Al on Ag (+, spin 1/2), 1.36 eV for Se on Ag (+), 1.86 eV for Ag on Se (+), 1.99 eV for Ag on Te (+), 2.00 eV for Se on Al (+), 4.10 eV for Al on Se (2+, spin 1/2), 4.28 eV for Al on Te (2+, spin 1/2), 2.70 eV for the Te vacancy (+, spin 1/2), 2.80 eV for the Se vacancy (+, spin 1/2), 3.93 eV for Al on Se (+) and 4.20 eV for Al on Te (+). Where a defect costs more at a greater charge, by these energies it never takes that charge with the Fermi level in the gap. For Al on Te (5+) there is only a rough estimate from PBEsol, by which it would pin the Fermi level later. Al on Ag (2+) has 3 Se at 2.46 Å and 1 Te at 2.62 Å, where Ag had 3 Se at 2.64 to 2.67 Å and 1 Te at 2.76 Å.", "n-type limit: 0.90 eV, counted from the conduction-band bottom into the gap. With the Fermi level there, the Ag vacancy (−) costs nothing. This is with chemical potentials, counted from the elements at 0 K, of 0.00 eV for Ag, −1.41 eV for Al, −0.25 eV for Te and −0.72 eV for Se, in equilibrium with elemental Ag, solid Ag₂Te from our own calculations, solid Al₂Se₃ (structure by analogy) and solid AgAlSe₂ from the Materials Project.", "In that growth, with the Fermi level at the conduction-band bottom, the formation energies, in the order in which the acceptors would pin it, are −0.90 eV for the Ag vacancy (−), −0.47 eV for Ag on Al (2−), −0.28 eV for the Al vacancy (3−), 0.27 eV for the Al vacancy (2−, spin 1/2), 0.42 eV for Ag on Al (−, spin 1/2), 1.33 eV for interstitial Se (2−), 1.49 eV for the Te vacancy (2−), 1.60 eV for the Se vacancy (2−), 2.57 eV for the Te vacancy (3−, spin 1/2), 3.37 eV for Ag on Se (3−), 3.75 eV for Ag on Te (3−), 2.77 eV for Ag on Se (2−, spin 1/2), 4.23 eV for Al on Te (3−), 2.99 eV for Ag on Te (2−, spin 1/2), 1.63 eV for the Te vacancy (−, spin 1/2), 4.89 eV for Al on Se (3−), 1.65 eV for the Se vacancy (−, spin 1/2), 1.67 eV for interstitial Se (−, spin 1/2), 3.64 eV for Al on Te (2−, spin 1/2), 1.95 eV for Ag on Se (−), 2.00 eV for Ag on Te (−), 4.41 eV for Al on Se (2−, spin 1/2), 2.37 eV for interstitial Te (−, spin 1/2), 3.66 eV for Al on Te (−) and 3.77 eV for Al on Se (−). Where a defect costs more at a greater charge, by these energies it never takes that charge with the Fermi level in the gap. For interstitial Te (2−) there is only a rough estimate from PBEsol, by which it would pin the Fermi level later. Around the Ag vacancy (−), its 3 nearest Se (at first 2.64 to 2.67 Å away) move about 0.15 Å inwards, and its nearest Te (at first 2.76 Å away) moves about 0.3 Å inwards.", "The Te vacancy (3+), Se on Al (3+), Ag on Se (2+), Ag on Te (3+) and Ag on Te (2+) are left out, since each doesn't hold that charge here, and takes electrons from the valence band or from distant atoms. Whether a defect holds a charge was tested only in PBEsol or r²SCAN, so a state that is left out might be held with the Fermi level between r²SCAN's band edge and HSE06's. The p-type limit lies beyond r²SCAN's own band edge, so such a state could pin the Fermi level sooner. A hole or an electron in a wide orbital that is made of a band's own states is taken to move with that band's edge from r²SCAN to HSE06. The formation energies above include that change, which is 0.76 eV for Se on Ag (3+), 0.38 eV for Se on Ag (2+, spin 1/2), 0.38 eV for Se on Al (2+, spin 1/2), 0.76 eV for Te on Ag (3+), 0.76 eV for Te on Al (3+), 0.38 eV for Te on Al (2+, spin 1/2), 0.76 eV for Al on Se (5+), 0.38 eV for Al on Se (2+, spin 1/2), 0.38 eV for Al on Se (4+, spin 1/2) and 0.15 eV for Ag on Te (2−, spin 1/2)."]}, "run_times": {"this_property": ["Our DFT code, r²SCAN single point, 2 runs (8 atoms): 8 s (50 k-points) and 30 s (200 k-points) on 4 vCPUs.", "Our DFT code, r²SCAN single point with band energies, 2 runs (8 atoms, 50 k-points): 9 s (bands at 5 k-points) and 18 s (bands at 106 k-points) on 4 vCPUs (AMD EPYC).", "Our DFT code, HSE06 single point with band energies (8 atoms, 50 k-points, bands at 3 k-points): 92 s on 16 vCPUs (AMD EPYC).", "Our DFT code, r²SCAN single point with band energies (8 atoms, 5×5×5 k-mesh, bands at 4 k-points): 18 s on 4 vCPUs (AMD EPYC).", "Our DFT code, r²SCAN DFPT Γ-point phonons, permittivity and Born charges with their ground state (8 atoms, 75 k-points, 7×7×7 k-mesh for the density and further k-points of its own for the field's response): 78 s on 16 vCPUs (AMD EPYC).", "pydefect, finite-size charge corrections, 172 runs: 2 to 4 s each on 4 vCPUs (AMD EPYC), summing to 8.3 min.", "Its runs, timed or not, include those on the perfect crystal, and any on an element, but not those behind its hull of competing phases."]}}